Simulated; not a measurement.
{"material": "amorphous SiO₂/largely crystalline HfO₂ with an oxide layer of 75% Ge and 25% Po", "family": "dipole layers between amorphous silica and largely crystalline hafnia", "design": {"dopant": "Po", "codopant": "Ge", "share": 75}, "added_cations_1e14_per_cm2": {"Ge": 5.44, "Po": 1.81}, "method": "Learned potentials made this structure. NEP89 quenched the two films, and PET-MAD relaxed them, and then, with every mass set to 25 u, melted the middle of the stack at 5000 K, held it at 3200 K for 4.5 ps, cooled it to 1400 K in 9 ps and then to 100 K, and relaxed it. r²SCAN at 500 eV (PAW, Γ point, dipole correction) then relaxed it for up to 12 steps, towards 0.12 eV/Å. Atoms tagged 0 stayed where the potentials put them, and those tagged 2 moved as one body. The undoped stacks' and crystalline oxides' values were calculated beforehand in the DFT code, with the same PAW files. A threshold shift is the vacuum step of a blank, which is the same stack with a layer of HfO₂, less this stack's.", "check_against_measurements": "This method missed its check: for six elements, differences between mean shifts were 0.32 V off, where 0.25 was allowed and predicting no change gives 0.44. That supports a large change's direction, and not its size. The other quantities are unchecked. No measured shift was compared for Ge. No measured shift was compared for Po.", "limits": "There is no silicon channel, gate metal or fixed charge, and the layer was put at the interface by hand. The potentials have no explicit long-range electrostatics. PET-MAD's energies favour large dipoles more than r²SCAN's do, so it probably exaggerates differences between layers. The slab's free faces can set its gap. The melt's height is fixed by an assumed volume for each oxide, which the added thickness mostly repeats.", "note": "This is one small glass. Its step scatters from glass to glass by 0.6 to 1.2 V, depending on the layer, so only the mean of many is a prediction. A state's shares are as the DFT code divides it among the atoms, and another division would give other shares.", "zero_of_the_shifts": "The blank only adds HfO₂ to HfO₂, which should shift nothing, yet its vacuum step lies 0.26 ± 0.05 V from that of the stack with no layer, for an unknown cause. So the zero of these shifts is unsure by about that much, and those from the blank were mostly more negative than the measured ones.", "threshold_shift_of_all_cells_V": {"mean": -0.609, "standard_error": 0.074, "cells": 126, "mean_from_the_stack_with_no_layer": -0.348}, "r2SCAN": {"vacuum_step_hafnia_less_silica_eV": -1.17, "slab_gap_eV": 3.854, "highest_filled_state_shares": {"O": 0.95, "Si": 0.0, "Hf": 0.05, "Po": 0.0, "Ge": 0.0}, "lowest_empty_state_shares": {"O": 0.43, "Si": 0.01, "Hf": 0.19, "Po": 0.37, "Ge": 0.01}, "threshold_shift_V": 0.079, "largest_force_left_eV_per_angstrom": 0.202, "dopants": {"Ge": {"effective_coordination_number": 4.16, "oxygen_bond_angstrom": 1.775, "share_of_its_oxygens_on_Si": 0.05, "share_of_its_oxygens_on_Hf": 0.77}, "Po": {"effective_coordination_number": 3.81, "oxygen_bond_angstrom": 2.067, "share_of_its_oxygens_on_Si": 0.0, "share_of_its_oxygens_on_Hf": 1.0}}, "Si_O_Si_bridges": 46, "oxygens_on_one_Si": 4, "O_O_bonds": 0}, "structure_from_the_learned_potentials": {"cell_angstrom": [10.5, 10.5, 30.0], "elements": "O O O Si O O Si Si O O O O O O Si O O Si Si O O O Si O O Si Si Si Si O O O Si Si O O O O O O O O O Si O Si O O O O O O Si Si Si O Si O Si O Si O O Si O Si Si O O O O O O O Hf Hf O O O Hf O O O Hf O Hf Hf O O O O Hf O Hf O O Hf O Hf O Hf O O Hf O Hf O O O O O O Hf O O O O Hf Hf Hf O O O O O Hf O Hf O O O Hf Hf Hf O O Hf O Hf O O O O O O O O Po O O Ge Ge O Ge O O O O O O O O Po O O Ge Ge Ge", "tags": "010101000100110001111001111100000010100001110011001100111000000011110011212111122111122221111111211112222122122221112211222111121211211221221121111111111111111111111111", "positions_angstrom": [[1.491, 1.993, 9.064], [2.136, 3.964, 10.672], [9.067, 2.102, 5.558], [4.764, 8.801, 12.017], [9.126, 8.83, 7.716], [2.362, 5.892, 12.314], [10.117, 4.784, 8.44], [3.852, 3.66, 6.727], [1.049, 8.034, 7.783], [4.939, 8.388, 10.471], [8.272, 7.332, 5.716], [5.706, 0.946, 8.285], [7.11, 2.23, 9.942], [0.421, 10.171, 8.831], [5.2, 6.271, 7.342], [8.322, 10.027, 5.521], [3.523, 3.583, 8.287], [0.939, 0.701, 9.896], [1.74, 4.422, 12.187], [0.11, 4.416, 12.42], [9.002, 9.268, 12.104], [2.605, 4.09, 5.815], [10.39, 8.672, 8.718], [2.16, 0.022, 10.74], [3.337, 8.266, 12.576], [7.18, 2.643, 11.51], [8.761, 0.159, 11.292], [9.371, 4.933, 11.512], [1.323, 4.971, 6.19], [8.034, 4.657, 5.912], [4.728, 7.453, 6.336], [4.507, 6.543, 8.789], [7.152, 0.854, 9.036], [3.943, 8.838, 6.632], [2.459, 7.524, 10.239], [4.949, 4.838, 6.638], [9.973, 4.843, 10.013], [9.481, 3.463, 7.736], [6.614, 1.457, 5.84], [8.233, 0.871, 7.817], [0.058, 4.29, 5.45], [7.737, 10.248, 10.076], [9.955, 6.284, 15.333], [3.823, 7.85, 9.421], [1.112, 4.947, 7.818], [1.286, 8.006, 6.17], [10.15, 0.914, 10.884], [3.733, 2.006, 10.526], [4.82, 10.1, 6.205], [6.773, 6.34, 7.603], [8.105, 3.972, 11.663], [9.976, 7.942, 10.054], [9.26, 3.594, 6.119], [5.319, 1.043, 6.695], [2.757, 2.936, 9.579], [7.445, 3.01, 14.847], [3.323, 0.82, 11.562], [9.29, 6.03, 7.801], [9.034, 8.709, 6.091], [0.013, 8.662, 5.442], [8.076, 6.075, 6.719], [2.578, 8.879, 5.782], [1.52, 6.485, 5.693], [8.101, 0.973, 6.194], [5.898, 8.268, 13.013], [2.194, 7.404, 11.846], [9.764, 7.892, 11.655], [0.739, 7.93, 12.3], [3.565, 8.89, 8.211], [4.25, 2.17, 6.299], [4.64, 10.434, 12.004], [7.996, 1.313, 12.169], [6.963, 5.452, 23.852], [0.055, 5.199, 21.963], [4.251, 5.689, 23.952], [4.619, 9.229, 20.232], [8.545, 8.013, 17.218], [3.436, 9.559, 21.898], [3.219, 9.144, 15.174], [4.367, 1.786, 23.991], [8.275, 0.337, 23.994], [0.678, 5.806, 17.876], [9.672, 4.312, 19.54], [3.6, 0.456, 14.655], [8.274, 6.561, 19.376], [7.032, 7.379, 23.165], [1.468, 3.645, 22.382], [5.329, 7.402, 24.384], [0.048, 3.569, 23.971], [3.048, 5.171, 18.541], [0.221, 10.201, 20.084], [1.867, 7.121, 18.993], [5.31, 1.382, 14.723], [6.717, 0.709, 18.327], [8.324, 1.464, 21.63], [0.558, 8.586, 18.106], [9.625, 9.16, 23.787], [5.172, 7.401, 19.94], [4.37, 5.598, 20.152], [4.503, 3.947, 15.926], [9.473, 1.343, 19.98], [8.091, 8.137, 24.558], [8.378, 6.262, 22.02], [9.241, 5.189, 23.545], [5.758, 2.036, 22.558], [4.324, 1.901, 19.822], [2.781, 2.196, 22.909], [4.961, 5.476, 22.137], [2.61, 6.528, 20.856], [2.396, 5.102, 23.388], [3.045, 0.078, 24.151], [8.55, 9.093, 22.076], [6.453, 3.958, 22.403], [4.618, 3.573, 20.705], [0.082, 7.191, 20.325], [1.797, 3.862, 20.482], [10.324, 6.849, 24.031], [4.24, 9.016, 23.621], [7.543, 4.231, 18.701], [1.083, 2.546, 14.778], [4.698, 3.736, 24.466], [5.559, 0.097, 24.111], [8.086, 3.376, 23.45], [7.963, 5.113, 16.954], [8.268, 10.188, 19.242], [1.255, 3.82, 18.643], [2.649, 0.935, 20.372], [9.452, 1.881, 23.328], [3.103, 7.661, 17.536], [0.273, 0.431, 23.938], [5.562, 5.007, 18.484], [5.605, 3.47, 14.286], [6.895, 0.196, 22.485], [9.241, 8.382, 19.018], [2.654, 8.924, 19.651], [2.944, 7.429, 23.847], [1.754, 0.3, 22.418], [5.841, 0.499, 20.554], [1.36, 6.907, 22.64], [5.865, 8.85, 22.218], [0.333, 1.883, 21.765], [0.445, 1.966, 18.662], [0.902, 8.876, 22.754], [2.653, 1.089, 13.014], [3.15, 2.735, 18.254], [7.614, 7.162, 14.757], [4.816, 10.392, 18.481], [7.858, 1.044, 14.693], [0.963, 3.91, 16.226], [2.205, 3.561, 13.453], [4.406, 3.912, 17.637], [3.366, 7.559, 15.866], [9.011, 6.479, 11.914], [9.403, 5.816, 20.528], [2.287, 1.392, 15.728], [7.245, 4.291, 20.682], [7.453, 0.437, 16.56], [5.85, 2.822, 12.354], [5.005, 7.093, 15.576], [9.869, 1.588, 14.706], [8.11, 2.248, 18.756], [5.691, 2.534, 18.266], [1.676, 10.442, 18.648], [5.752, 5.327, 13.555], [2.214, 6.362, 15.251], [0.86, 5.695, 16.116], [8.433, 6.609, 16.199], [6.014, 6.908, 14.171]]}, "structure_after_r2SCAN": {"cell_angstrom": [10.5, 10.5, 30.0], "elements": "O O O Si O O Si Si O O O O O O Si O O Si Si O O O Si O O Si Si Si Si O O O Si Si O O O O O O O O O Si O Si O O O O O O Si Si Si O Si O Si O Si O O Si O Si Si O O O O O O O Hf Hf O O O Hf O O O Hf O Hf Hf O O O O Hf O Hf O O Hf O Hf O Hf O O Hf O Hf O O O O O O Hf O O O O Hf Hf Hf O O O O O Hf O Hf O O O Hf Hf Hf O O Hf O Hf O O O O O O O O Po O O Ge Ge O Ge O O O O O O O O Po O O Ge Ge Ge", "tags": "010101000100110001111001111100000010100001110011001100111000000011110011212111122111122221111111211112222122122221112211222111121211211221221121111111111111111111111111", "positions_angstrom": [[1.491, 1.993, 9.064], [2.242, 3.874, 10.773], [9.067, 2.102, 5.558], [4.908, 8.859, 11.998], [9.126, 8.83, 7.716], [2.438, 5.951, 12.27], [10.117, 4.784, 8.44], [3.852, 3.66, 6.727], [1.049, 8.034, 7.783], [5.028, 8.388, 10.453], [8.272, 7.332, 5.716], [5.706, 0.946, 8.285], [7.109, 2.228, 9.958], [0.48, 10.137, 8.942], [5.2, 6.271, 7.342], [8.322, 10.027, 5.521], [3.523, 3.583, 8.287], [0.938, 0.742, 9.97], [1.839, 4.47, 12.23], [0.221, 4.442, 12.427], [9.075, 9.301, 12.092], [2.605, 4.09, 5.815], [10.39, 8.672, 8.718], [2.129, 0.187, 10.944], [3.503, 8.282, 12.58], [7.242, 2.686, 11.512], [8.737, 0.181, 11.299], [9.491, 4.957, 11.518], [1.323, 4.971, 6.19], [8.034, 4.657, 5.912], [4.728, 7.453, 6.336], [4.507, 6.543, 8.789], [7.152, 0.854, 9.036], [3.943, 8.838, 6.632], [2.517, 7.622, 10.257], [4.949, 4.838, 6.638], [10.078, 4.887, 10.013], [9.481, 3.463, 7.736], [6.614, 1.457, 5.84], [8.233, 0.871, 7.817], [0.058, 4.29, 5.45], [7.725, 10.247, 10.081], [10.654, 6.83, 15.28], [3.881, 7.875, 9.428], [1.112, 4.947, 7.818], [1.286, 8.006, 6.17], [10.092, 0.991, 10.872], [3.86, 1.974, 10.376], [4.82, 10.1, 6.205], [6.773, 6.34, 7.603], [8.273, 3.938, 11.608], [9.99, 7.922, 10.05], [9.26, 3.594, 6.119], [5.319, 1.043, 6.695], [2.789, 2.914, 9.573], [8.06, 3.405, 14.703], [3.469, 0.921, 11.548], [9.29, 6.03, 7.801], [9.034, 8.709, 6.091], [0.013, 8.662, 5.442], [8.076, 6.075, 6.719], [2.578, 8.879, 5.782], [1.52, 6.485, 5.693], [8.101, 0.973, 6.194], [6.156, 8.455, 12.921], [2.301, 7.484, 11.864], [9.851, 7.925, 11.66], [0.837, 8.018, 12.288], [3.565, 8.89, 8.211], [4.25, 2.17, 6.299], [4.769, 10.481, 11.888], [7.954, 1.308, 12.204], [7.746, 6.345, 23.924], [0.832, 6.095, 22.02], [5.034, 6.582, 24.024], [5.416, 10.075, 20.337], [9.33, 8.663, 17.053], [4.2, 10.401, 21.966], [4.118, 9.562, 14.898], [5.151, 2.68, 24.063], [9.058, 1.231, 24.066], [1.405, 6.699, 17.879], [10.524, 5.147, 19.611], [4.146, 0.954, 14.633], [8.983, 7.287, 19.359], [7.816, 8.273, 23.237], [2.252, 4.538, 22.454], [6.112, 8.295, 24.457], [0.832, 4.462, 24.043], [3.799, 6.019, 18.529], [1.216, 11.156, 20.351], [2.592, 8.047, 18.999], [5.863, 1.828, 14.785], [7.536, 1.544, 18.492], [9.126, 2.338, 21.7], [1.295, 9.569, 18.216], [10.408, 10.053, 23.859], [5.931, 8.242, 20.012], [5.083, 6.455, 20.22], [5.25, 4.513, 15.998], [10.313, 2.137, 20.102], [8.874, 9.031, 24.63], [9.161, 7.155, 22.093], [10.024, 6.082, 23.617], [6.541, 2.929, 22.63], [5.18, 2.782, 19.941], [3.565, 3.089, 22.982], [5.744, 6.369, 22.209], [3.325, 7.417, 20.87], [3.18, 5.995, 23.461], [3.829, 0.971, 24.223], [9.333, 9.986, 22.148], [7.236, 4.851, 22.475], [5.481, 4.48, 20.776], [0.763, 8.032, 20.24], [2.68, 4.769, 20.572], [11.107, 7.742, 24.103], [5.024, 9.909, 23.693], [8.263, 5.027, 18.776], [1.564, 3.023, 15.213], [5.481, 4.63, 24.538], [6.342, 0.99, 24.183], [8.869, 4.269, 23.522], [8.673, 5.772, 16.948], [9.164, 10.953, 19.255], [1.996, 4.692, 18.777], [3.534, 1.823, 20.5], [10.235, 2.774, 23.4], [3.751, 8.536, 17.442], [1.056, 1.325, 24.011], [6.305, 5.858, 18.54], [6.184, 3.868, 14.32], [7.678, 1.089, 22.558], [9.951, 9.099, 18.864], [3.515, 9.761, 19.648], [3.727, 8.323, 23.919], [2.538, 1.193, 22.49], [6.726, 1.349, 20.623], [2.144, 7.8, 22.712], [6.649, 9.744, 22.29], [1.12, 2.819, 21.84], [1.256, 2.807, 18.751], [1.686, 9.769, 22.826], [3.101, 1.439, 13.024], [3.966, 3.545, 18.391], [8.228, 7.713, 14.658], [5.58, 11.318, 18.629], [8.475, 1.456, 14.806], [1.658, 4.596, 16.447], [2.339, 3.798, 13.61], [5.158, 4.737, 17.706], [4.111, 8.107, 15.843], [9.133, 6.494, 11.956], [10.13, 6.647, 20.58], [2.884, 1.793, 15.878], [8.113, 5.133, 20.773], [8.031, 1.104, 16.678], [5.989, 3.101, 12.404], [5.711, 7.453, 15.664], [10.409, 2.004, 15.1], [8.945, 3.04, 18.864], [6.562, 3.419, 18.384], [2.534, 11.368, 18.809], [6.459, 5.689, 13.577], [2.932, 6.918, 15.268], [1.554, 6.363, 16.159], [9.12, 7.218, 16.095], [6.613, 7.288, 14.172]]}, "run_times": ["melt and quench of 2 cells with the learned potential PET-MAD, 64 runs (168 atoms): 3,401 to 5,595 s each on 4 vCPUs (AMD EPYC, Intel Xeon).", "r²SCAN relaxation, 128 runs (168 atoms): 415 to 2,333 s each on 16 vCPUs (AMD EPYC, Intel Xeon).", "HSE06 single point, 4 runs (168 atoms): 967 to 1,011 s each on 16 vCPUs (AMD EPYC)."]}